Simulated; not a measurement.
{"formula": "MnNiSb", "space_group": "F-43m", "property": "shifts of the vibrations at Γ with pressure", "method": {"name": "harmonic modes at Γ, from force constants by displacements in r²SCAN, in cells with 2% less and more volume, with the shape and atoms relaxed, in the same magnetic order", "program": "The DFT code, with our own scripts for the modes and their slopes", "known_error": "In our only test on a metal, Sb, the slope was nearly twice the measured one, while in 14 insulators without moments, half of 62 measured slopes, all under 10 cm⁻¹ per GPa, were met within 0.4."}, "notes": ["A Grüneisen parameter is −d ln ν/d ln V, and a slope is that times the frequency over the bulk modulus, both at zero pressure and 0 K.", "In our tests on 20 non-magnetic metals in r²SCAN, 1.5 times the k-points along each axis changed the highest line's Grüneisen parameter by 3% or less in 18, and by 10 and 14% in the other two.", "In our tests, two codes' Grüneisen parameters differed by up to 0.15 for lines above 170 cm⁻¹, and mostly by up to 0.4 for those from 90 to 150, and none under 90 was compared.", "The k-points can move a metal's low modes far: in our tests a denser mesh raised one by half in one metal, and made a large imaginary one real in another.", "The values leave out spin–orbit coupling.", "The remaining notes are on the crystal's structure and ground state.", "r²SCAN can give a metal moments that are too large, or that the real one lacks, and can choose the wrong order.", "r²SCAN's large moments on Mn made several metals' volumes over 5% too large in our tests."], "caution": "Some of these results are doubtful; see the notes after them.", "values": {"highest_mode_slope_cm-1_per_GPa": 4.2, "highest_mode_gruneisen_parameter": 2.0, "least_gruneisen_parameter_of_modes_from_50_cm-1": 1.98, "modes": [{"frequency_cm-1": 180, "symmetry": "T2", "allowed_in": "Raman and infrared", "gruneisen_parameter": 1.98, "slope_cm-1_per_GPa": 3.2, "kinetic_energy_and_motion": "Mn 65%, Sb 34%"}, {"frequency_cm-1": 231, "symmetry": "T2", "allowed_in": "Raman and infrared", "gruneisen_parameter": 2.0, "slope_cm-1_per_GPa": 4.2, "kinetic_energy_and_motion": "Ni 75%; stretches Ni–Sb"}], "bulk_modulus_GPa": 110}, "structure": {"cell": {"a": 5.89}, "sites": [["Mn", "4a", 0, 0, 0], ["Ni", "4c", 0.25, 0.25, 0.25], ["Sb", "4b", 0.5, 0.5, 0.5]], "relaxed_in": "r²SCAN", "starting_structure": "a measured one from the Crystallography Open Database"}, "ground_state": {"method": "r²SCAN", "program": "dft", "energy_above_hull_meV_per_atom": 0, "magnetic_order": "ferromagnetic"}, "notes_on_the_results": {"notes": ["If it's really a metal, free electrons largely hide the infrared lines.", "A separate calculation of its harmonic spectrum, by frozen waves, found no imaginary mode at its own wavevectors.", "The remaining notes are on the crystal's structure and ground state.", "Learned potentials relaxed some other structures of this formula and put them higher, and DFT didn't calculate them, so one may still be lower."]}, "run_times": {"this_property": ["r²SCAN relaxation in a fixed cell, 3 runs (3 atoms, 16×16×16 k-mesh, spin-polarised, 1 step): 8 to 9 s each on 16 vCPUs (AMD EPYC), summing to 25 s.", "r²SCAN finite-difference Γ-point phonons with their ground state, 3 runs (3 atoms, 16×16×16 k-mesh, spin-polarised): 1.8 to 2.0 min each on 16 vCPUs (AMD EPYC), summing to 5.7 min.", "Together these used 97 vCPU-minutes."]}}